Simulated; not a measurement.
{"formula": "RbSrCuF6", "space_group": "Imma", "property": "magnetic ground state among collinear orders", "method": {"name": "r²SCAN", "program": "dft", "known_error": "On insulators without a U in our tests, it told rightly whether a magnet has a net moment or is an antiferromagnet in 124 of 135, missed measured ordered moments by 0.4 μB on average, and gave an order to 9 of 22 that really have none. Its competing phases and elements may have used any of our builds. Put on one zero, their energies agreed within 0.13 meV per atom in nine of ten, but about one magnetic run in fifty ended in another state."}, "notes": ["The moments are spins alone, and a site's is that within a sphere whose radius is about 0.4 of its atom's shortest bond.", "A label such as F3 counts that element's sites, in the structure's order."], "caution": "Some of these results are doubtful; see the notes after them.", "values": {"magnetic_order": "antiferromagnetic", "kind_of_order_is_decided_in_this_method": true, "net_moment_μB_per_formula_unit": 0.0, "site_moments_μB": {"Cu": [1.18, -1.18], "F3": [0.13, -0.13]}, "list_of_orders": [{"order": "the ground state's order (spins opposed in all of the Cu–Cu pairs at 3.64 Å and all at 6.39 Å)", "energy_meV_per_magnetic_atom": -70}, {"order": "spins opposed in all of the Cu–Cu pairs at 3.64 Å and half at 6.39 Å", "energy_meV_per_magnetic_atom": -66}, {"order": "spins opposed in all of the Cu–Cu pairs at 3.64 Å and none at 6.39 Å", "energy_meV_per_magnetic_atom": -63}, {"order": "spins opposed in half of the Cu–Cu pairs at 3.64 Å and half at 6.39 Å", "energy_meV_per_magnetic_atom": -36}, {"order": "parallel spins", "energy_meV_per_magnetic_atom": 0}]}, "structure": {"cell": {"a": 7.329, "b": 7.98, "c": 9.96}, "sites": [["Rb", "4e", 0, 0.25, 0.5942], ["Sr", "4a", 0, 0, 0], ["Cu", "4c", 0.25, 0.25, 0.25], ["F", "4e", 0, 0.25, 0.1921], ["F", "4e", 0, 0.25, 0.8747], ["F", "16j", 0.2135, 0.0843, 0.3802]], "relaxed_in": "r²SCAN", "starting_structure": "a calculated one from the Alexandria database"}, "ground_state": {"method": "r²SCAN", "program": "dft", "energy_above_hull_meV_per_atom": 21}, "notes_on_the_results": {"notes": ["By their coarse meshes of k-points, the list's energies can be several meV off.", "Spins are opposed in all of the Cu–Cu pairs at 3.66 Å. The spins form alternating (101) layers, 3.0 Å apart. The pairs that F bridges at over 140° are Cu–F–Cu at 3.66 Å (145°), all opposed.", "This is the lowest state found from ten collinear starts. The list's distances and energies, per Cu, are from rougher runs with fewer k-points, on the structure relaxed from parallel spins. With the two compared states relaxed and with the full k-points, this state lies 79 meV per Cu below parallel spins. The list leaves out further states, from −7.4 up.", "Without a U, the gap in r²SCAN of a compound with moments on an open d shell can be several times too narrow."]}}